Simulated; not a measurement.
{"series": "A film of a wurtzite-type crystal (0001), 8 cation planes thick, at the polar bulk's lattice, between WSi₂(110) electrodes", "what_changes": "the film", "about": "These values are gathered from the members' own records, and the series may have further members that aren't given here. A pair of members is compared in the methods that have both. The methods disagree on it if two put it in opposite orders, each by more than any stated margin, and it's otherwise too close to tell if one is within that margin. Signs are counted likewise. A percentage is null where the mean size is within the margin. Agreement between methods doesn't show that they're right.", "quantities": [{"quantity": "the electron barrier at the top electrode, with the polarisation pointing towards it, with HSE06's band edges, in eV", "methods_and_checks": ["Each is a shorted, periodic stack at 0 K, relaxed in r²SCAN+rVV10 in VASP from one domain, with interfaces that the learned potential PET-MAD proposed. The other methods are single points on that structure. The electrodes are strained onto the film, by amounts and in cells that can differ between members. An alloy is one ordered arrangement. A stack with an electrode of pure Fe, Co or Ni has collinear spin, and any other has no spin, even if it's magnetic. A barrier is the distance from the Fermi level to the film's band edge, extrapolated to its outermost cations along the straight line of the electrostatic potential at its middle's atoms, whose slope is the field. In a polar (001) fluorite that line is fitted with a tail from each face, which falls to 31% a plane, so its field is the one that the middle would have without the faces' distortions. The values with HSE06's edges are r²SCAN+rVV10's, moved by HSE06's shift of the edge in the film's bulk, so for one bulk their changes are r²SCAN+rVV10's own. These ideal interfaces miss our marks against measured ones, which are rough, oxidised and full of defects. Our 52 barriers with HSE06's edges are a mean of 0.6 eV (28%) off, counting three that we couldn't calculate as wholly wrong, and their changes between electrodes 0.47 eV (94%), with 71% of signs right. In GaN the Fermi level always came out too near the valence band, by up to 1.2 eV. In our own tests, HSE06 in the whole stack differed from its edges alone by a mean of 0.15 eV, and by up to 0.7 (25%). An electrode twice as thick moved two stacks' barriers by up to 0.07 eV (3%), and Quantum ESPRESSO matched VASP's PBEsol barriers to a mean of 0.01 eV (under 1%). Faces of nearly the same energy can have very different barriers, and the search can miss a lower one. Between HfO₂, Hf₀.₅Zr₀.₅O₂ and ZrO₂ on one electrode, beyond the usual shift between those films, 30% of the barriers differed by over 0.25 eV (14% of their mean), and the worst by 2.5 eV, which can reverse the change on switching. So such a difference may come from the face that was found, and not from the film or electrode."], "members": [{"member": "AlN", "note": "Its cell has 75 Å², with an electrode strained by up to 3%. It has doubts on a distorted electrode.", "HSE06's edges on r²SCAN+rVV10's line-up": 3.1}, {"member": "Al₀.₈₆B₀.₁₄N", "note": "Its cell has 56 Å², with an electrode strained by up to 3%. ", "HSE06's edges on r²SCAN+rVV10's line-up": 2.67}, {"member": "Al₀.₈₆Sc₀.₁₄N", "note": "Its cell has 61 Å², with an electrode strained by up to 8%. It has doubts on a distorted electrode.", "HSE06's edges on r²SCAN+rVV10's line-up": 2.39}, {"member": "GaN", "note": "Its cell has 79 Å², with an electrode strained by up to 6%. It has doubts on a distorted electrode and a band edge that may pin a lower method.", "HSE06's edges on r²SCAN+rVV10's line-up": 1.78}, {"member": "ZnO", "note": "Its cell has 63 Å², with an electrode strained by up to 6%. It has doubts on the k-mesh. ", "HSE06's edges on r²SCAN+rVV10's line-up": 0.75}]}, {"quantity": "the electron barrier at the top electrode, with the polarisation pointing towards it, in eV", "methods_and_checks": ["Each is a shorted, periodic stack at 0 K, relaxed in r²SCAN+rVV10 in VASP from one domain, with interfaces that the learned potential PET-MAD proposed. The other methods are single points on that structure. The electrodes are strained onto the film, by amounts and in cells that can differ between members. An alloy is one ordered arrangement. A stack with an electrode of pure Fe, Co or Ni has collinear spin, and any other has no spin, even if it's magnetic. A barrier is the distance from the Fermi level to the film's band edge, extrapolated to its outermost cations along the straight line of the electrostatic potential at its middle's atoms, whose slope is the field. In a polar (001) fluorite that line is fitted with a tail from each face, which falls to 31% a plane, so its field is the one that the middle would have without the faces' distortions. These ideal interfaces miss our marks against measured ones, which are rough, oxidised and full of defects. Our 52 barriers with HSE06's edges are a mean of 0.6 eV (28%) off, counting three that we couldn't calculate as wholly wrong, and their changes between electrodes 0.47 eV (94%), with 71% of signs right. In GaN the Fermi level always came out too near the valence band, by up to 1.2 eV. In our own tests, HSE06 in the whole stack differed from its edges alone by a mean of 0.15 eV, and by up to 0.7 (25%). An electrode twice as thick moved two stacks' barriers by up to 0.07 eV (3%), and Quantum ESPRESSO matched VASP's PBEsol barriers to a mean of 0.01 eV (under 1%). Faces of nearly the same energy can have very different barriers, and the search can miss a lower one. Between HfO₂, Hf₀.₅Zr₀.₅O₂ and ZrO₂ on one electrode, beyond the usual shift between those films, 30% of the barriers differed by over 0.25 eV (14% of their mean), and the worst by 2.5 eV, which can reverse the change on switching. So such a difference may come from the face that was found, and not from the film or electrode."]}, {"quantity": "the electron barrier at the top electrode, with the polarisation pointing away from it, with HSE06's band edges, in eV", "methods_and_checks": ["Each is a shorted, periodic stack at 0 K, relaxed in r²SCAN+rVV10 in VASP from one domain, with interfaces that the learned potential PET-MAD proposed. The other methods are single points on that structure. The electrodes are strained onto the film, by amounts and in cells that can differ between members. An alloy is one ordered arrangement. A stack with an electrode of pure Fe, Co or Ni has collinear spin, and any other has no spin, even if it's magnetic. A barrier is the distance from the Fermi level to the film's band edge, extrapolated to its outermost cations along the straight line of the electrostatic potential at its middle's atoms, whose slope is the field. In a polar (001) fluorite that line is fitted with a tail from each face, which falls to 31% a plane, so its field is the one that the middle would have without the faces' distortions. The values with HSE06's edges are r²SCAN+rVV10's, moved by HSE06's shift of the edge in the film's bulk, so for one bulk their changes are r²SCAN+rVV10's own. These ideal interfaces miss our marks against measured ones, which are rough, oxidised and full of defects. Our 52 barriers with HSE06's edges are a mean of 0.6 eV (28%) off, counting three that we couldn't calculate as wholly wrong, and their changes between electrodes 0.47 eV (94%), with 71% of signs right. In GaN the Fermi level always came out too near the valence band, by up to 1.2 eV. In our own tests, HSE06 in the whole stack differed from its edges alone by a mean of 0.15 eV, and by up to 0.7 (25%). An electrode twice as thick moved two stacks' barriers by up to 0.07 eV (3%), and Quantum ESPRESSO matched VASP's PBEsol barriers to a mean of 0.01 eV (under 1%). Faces of nearly the same energy can have very different barriers, and the search can miss a lower one. Between HfO₂, Hf₀.₅Zr₀.₅O₂ and ZrO₂ on one electrode, beyond the usual shift between those films, 30% of the barriers differed by over 0.25 eV (14% of their mean), and the worst by 2.5 eV, which can reverse the change on switching. So such a difference may come from the face that was found, and not from the film or electrode."], "members": [{"member": "AlN", "note": "Its cell has 75 Å², with an electrode strained by up to 3%. It has doubts on a distorted electrode.", "HSE06's edges on r²SCAN+rVV10's line-up": 2.78}, {"member": "Al₀.₈₆B₀.₁₄N", "note": "Its cell has 56 Å², with an electrode strained by up to 3%. ", "HSE06's edges on r²SCAN+rVV10's line-up": 3.18}, {"member": "Al₀.₈₆Sc₀.₁₄N", "note": "Its cell has 61 Å², with an electrode strained by up to 8%. It has doubts on a distorted electrode.", "HSE06's edges on r²SCAN+rVV10's line-up": 1.96}, {"member": "GaN", "note": "Its cell has 79 Å², with an electrode strained by up to 6%. It has doubts on a distorted electrode and a band edge that may pin a lower method.", "HSE06's edges on r²SCAN+rVV10's line-up": 0.86}, {"member": "ZnO", "note": "Its cell has 63 Å², with an electrode strained by up to 6%. It has doubts on the k-mesh. ", "HSE06's edges on r²SCAN+rVV10's line-up": -0.42}]}, {"quantity": "the electron barrier at the top electrode, with the polarisation pointing away from it, in eV", "methods_and_checks": ["Each is a shorted, periodic stack at 0 K, relaxed in r²SCAN+rVV10 in VASP from one domain, with interfaces that the learned potential PET-MAD proposed. The other methods are single points on that structure. The electrodes are strained onto the film, by amounts and in cells that can differ between members. An alloy is one ordered arrangement. A stack with an electrode of pure Fe, Co or Ni has collinear spin, and any other has no spin, even if it's magnetic. A barrier is the distance from the Fermi level to the film's band edge, extrapolated to its outermost cations along the straight line of the electrostatic potential at its middle's atoms, whose slope is the field. In a polar (001) fluorite that line is fitted with a tail from each face, which falls to 31% a plane, so its field is the one that the middle would have without the faces' distortions. These ideal interfaces miss our marks against measured ones, which are rough, oxidised and full of defects. Our 52 barriers with HSE06's edges are a mean of 0.6 eV (28%) off, counting three that we couldn't calculate as wholly wrong, and their changes between electrodes 0.47 eV (94%), with 71% of signs right. In GaN the Fermi level always came out too near the valence band, by up to 1.2 eV. In our own tests, HSE06 in the whole stack differed from its edges alone by a mean of 0.15 eV, and by up to 0.7 (25%). An electrode twice as thick moved two stacks' barriers by up to 0.07 eV (3%), and Quantum ESPRESSO matched VASP's PBEsol barriers to a mean of 0.01 eV (under 1%). Faces of nearly the same energy can have very different barriers, and the search can miss a lower one. Between HfO₂, Hf₀.₅Zr₀.₅O₂ and ZrO₂ on one electrode, beyond the usual shift between those films, 30% of the barriers differed by over 0.25 eV (14% of their mean), and the worst by 2.5 eV, which can reverse the change on switching. So such a difference may come from the face that was found, and not from the film or electrode."]}, {"quantity": "the upward polarisation in the film's middle, as a share of the bulk's at the same strain, after relaxing from the upward state", "methods_and_checks": ["Each is a shorted, periodic stack at 0 K, relaxed in r²SCAN+rVV10 in VASP from one domain, with interfaces that the learned potential PET-MAD proposed. The other methods are single points on that structure. The electrodes are strained onto the film, by amounts and in cells that can differ between members. An alloy is one ordered arrangement. A stack with an electrode of pure Fe, Co or Ni has collinear spin, and any other has no spin, even if it's magnetic. The barriers' changes on switching also miss our mark. Eight are a mean of 0.7 eV (130%) from measured ones, which is worse than guessing no change. SrRuO₃'s screening length on BaTiO₃ is 2.1 and 3.4 times two measured ones. An electrode twice as thick moved two stacks' changes by 0.05 eV (14 and 10%). Faces of nearly the same energy can have very different barriers, and the search can miss a lower one. Between HfO₂, Hf₀.₅Zr₀.₅O₂ and ZrO₂ on one electrode, beyond the usual shift between those films, 30% of the barriers differed by over 0.25 eV (14% of their mean), and the worst by 2.5 eV, which can reverse the change on switching. So such a difference may come from the face that was found, and not from the film or electrode."], "members": [{"member": "AlN", "note": "Its cell has 75 Å², with an electrode strained by up to 3%. It has doubts on a distorted electrode.", "r²SCAN+rVV10": 1.01}, {"member": "Al₀.₈₆B₀.₁₄N", "note": "Its cell has 56 Å², with an electrode strained by up to 3%. ", "r²SCAN+rVV10": 0.99}, {"member": "Al₀.₈₆Sc₀.₁₄N", "note": "Its cell has 61 Å², with an electrode strained by up to 8%. It has doubts on a distorted electrode.", "r²SCAN+rVV10": 1.02}, {"member": "GaN", "note": "Its cell has 79 Å², with an electrode strained by up to 6%. It has doubts on a distorted electrode and a band edge that may pin a lower method.", "r²SCAN+rVV10": 1.01}, {"member": "ZnO", "note": "Its cell has 63 Å², with an electrode strained by up to 6%. It has doubts on the k-mesh. ", "r²SCAN+rVV10": 1.04}]}, {"quantity": "the top electrode's electron barrier with the polarisation pointing away from it, less that with it pointing towards it, in eV", "methods_and_checks": ["Each is a shorted, periodic stack at 0 K, relaxed in r²SCAN+rVV10 in VASP from one domain, with interfaces that the learned potential PET-MAD proposed. The other methods are single points on that structure. The electrodes are strained onto the film, by amounts and in cells that can differ between members. An alloy is one ordered arrangement. A stack with an electrode of pure Fe, Co or Ni has collinear spin, and any other has no spin, even if it's magnetic. A barrier is the distance from the Fermi level to the film's band edge, extrapolated to its outermost cations along the straight line of the electrostatic potential at its middle's atoms, whose slope is the field. In a polar (001) fluorite that line is fitted with a tail from each face, which falls to 31% a plane, so its field is the one that the middle would have without the faces' distortions. A cubic electrode on a perovskite starts from one registry in both polarities, and otherwise each polarity has its own lowest interfaces. A change in their bonding can outweigh the imperfect screening, and reverse the sign. The barriers' changes on switching also miss our mark. Eight are a mean of 0.7 eV (130%) from measured ones, which is worse than guessing no change. SrRuO₃'s screening length on BaTiO₃ is 2.1 and 3.4 times two measured ones. An electrode twice as thick moved two stacks' changes by 0.05 eV (14 and 10%). Faces of nearly the same energy can have very different barriers, and the search can miss a lower one. Between HfO₂, Hf₀.₅Zr₀.₅O₂ and ZrO₂ on one electrode, beyond the usual shift between those films, 30% of the barriers differed by over 0.25 eV (14% of their mean), and the worst by 2.5 eV, which can reverse the change on switching. So such a difference may come from the face that was found, and not from the film or electrode."]}, {"quantity": "the top electrode's effective screening length, in Å", "methods_and_checks": ["Each is a shorted, periodic stack at 0 K, relaxed in r²SCAN+rVV10 in VASP from one domain, with interfaces that the learned potential PET-MAD proposed. The other methods are single points on that structure. The electrodes are strained onto the film, by amounts and in cells that can differ between members. An alloy is one ordered arrangement. A stack with an electrode of pure Fe, Co or Ni has collinear spin, and any other has no spin, even if it's magnetic. A barrier is the distance from the Fermi level to the film's band edge, extrapolated to its outermost cations along the straight line of the electrostatic potential at its middle's atoms, whose slope is the field. In a polar (001) fluorite that line is fitted with a tail from each face, which falls to 31% a plane, so its field is the one that the middle would have without the faces' distortions. The effective screening length is ε₀ times the barrier's change on switching, over the displacement field's. A cubic electrode on a perovskite starts from one registry in both polarities, and otherwise each polarity has its own lowest interfaces. A change in their bonding can outweigh the imperfect screening, and reverse the sign. The barriers' changes on switching also miss our mark. Eight are a mean of 0.7 eV (130%) from measured ones, which is worse than guessing no change. SrRuO₃'s screening length on BaTiO₃ is 2.1 and 3.4 times two measured ones. An electrode twice as thick moved two stacks' changes by 0.05 eV (14 and 10%). Faces of nearly the same energy can have very different barriers, and the search can miss a lower one. Between HfO₂, Hf₀.₅Zr₀.₅O₂ and ZrO₂ on one electrode, beyond the usual shift between those films, 30% of the barriers differed by over 0.25 eV (14% of their mean), and the worst by 2.5 eV, which can reverse the change on switching. So such a difference may come from the face that was found, and not from the film or electrode."]}, {"quantity": "the field along the polarisation, in MV/cm", "methods_and_checks": ["Each is a shorted, periodic stack at 0 K, relaxed in r²SCAN+rVV10 in VASP from one domain, with interfaces that the learned potential PET-MAD proposed. The other methods are single points on that structure. The electrodes are strained onto the film, by amounts and in cells that can differ between members. An alloy is one ordered arrangement. A stack with an electrode of pure Fe, Co or Ni has collinear spin, and any other has no spin, even if it's magnetic. A barrier is the distance from the Fermi level to the film's band edge, extrapolated to its outermost cations along the straight line of the electrostatic potential at its middle's atoms, whose slope is the field. In a polar (001) fluorite that line is fitted with a tail from each face, which falls to 31% a plane, so its field is the one that the middle would have without the faces' distortions. A cubic electrode on a perovskite starts from one registry in both polarities, and otherwise each polarity has its own lowest interfaces. A change in their bonding can outweigh the imperfect screening, and reverse the sign. The barriers' changes on switching also miss our mark. Eight are a mean of 0.7 eV (130%) from measured ones, which is worse than guessing no change. SrRuO₃'s screening length on BaTiO₃ is 2.1 and 3.4 times two measured ones. An electrode twice as thick moved two stacks' changes by 0.05 eV (14 and 10%). Faces of nearly the same energy can have very different barriers, and the search can miss a lower one. Between HfO₂, Hf₀.₅Zr₀.₅O₂ and ZrO₂ on one electrode, beyond the usual shift between those films, 30% of the barriers differed by over 0.25 eV (14% of their mean), and the worst by 2.5 eV, which can reverse the change on switching. So such a difference may come from the face that was found, and not from the film or electrode."]}]}